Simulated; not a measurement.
{"fragment": "SiH3N(C(CH3)(NCH3))(CH3)", "formula": "SiC4H12N2", "face": "CoSi₂(111)", "about": "Part of a network of reactions for the thermal atomic layer deposition of CoSi2 on itself. The slab was cut from the crystal at rev-vdW-DF2's lattice (a = 5.349 Å), and is 10.7 Å thick, with its lowest 50% of atoms held and Si outermost. In rev-vdW-DF2 it had the lowest surface energy of 18 endings of 9 low-index faces that aren't polar, each in its smallest cell, at chemical potentials midway between those of the film's equilibria with its two neighbouring solids. In rev-vdW-DF2's tests of this slab with Cl, CO and an adatom, a finer k-mesh than the energies' moved an energy of adsorption by up to 0.02 eV (1.6%), a wider cell (where the site was the same) by 0.01 eV (1.2%), and more held layers by 0.09 eV (7.5%), where the percentages are of those energies' mean size.", "method": "Plane-wave PAW DFT. rev-vdW-DF2 made the structures and vibrations, from starts that learned potentials proposed, and r²SCAN+rVV10, optB88-vdW and RPBE are single points on those structures. optB88-vdW is close kin to rev-vdW-DF2, so their agreement shows little, and RPBE has no dispersion, so it binds large fragments too weakly. A star marks what is adsorbed. Each fragment is alone in its cell on a clean face, where a film that grows is crowded and rough. Energies are electronic, with no zero-point energy unless they say so. The slab is Co36Si72, with its lowest 54 atoms held, in a cell of 1.12 nm² by 27.5 Å, with a dipole correction. Its k-mesh is 2×2 shifted for structures and 3×3 shifted for energies, which are extrapolated from a Gaussian smearing of 0.2 eV. Each energy had a search for lower electronic states. rev-vdW-DF2's also tested for a magnet, and the other methods have spin only where it found one. Free molecules and solids were relaxed in rev-vdW-DF2 too, in cells and meshes of their own, and each method has one cutoff for them and the slab. Atoms count as bonded within 1.22 times the sum of their covalent radii plus 0.1 Å, and hollows of different stacking aren't told apart. Wavenumbers are with the slab held still, so by the reduced mass the stretch of a bond to one of its atoms is too low, by up to about half where that atom is much the lighter.", "search": "The learned potential PET-MAD relaxed 112 starts, which were made by bringing the free molecule down onto the face, so a form that lies behind a barrier isn't among them. It then tried 96 changes to the lowest. Another learned potential relaxed 144 more starts. DFT relaxed 5 of the proposed structures.", "known_errors": ["Against 9 binding energies of H, O and small molecules on Ru, Rh and Ir, derived from measurements, the mean absolute error was 0.33 eV (29% of the mean size) in rev-vdW-DF2, 0.49 (43%) in r²SCAN+rVV10, 0.33 (29%) in optB88-vdW and 0.29 (25%) in RPBE. In rev-vdW-DF2, all of them were too strong. RPBE's error is mostly that of NH₃ and two alkanes, which it binds too weakly or not at all. In rev-vdW-DF2, 7 differences between them of over 0.2 eV (0.61 on average) were 25% off, and 100% had the right sign. So rev-vdW-DF2 missed our pass mark (0.2 eV and 25%, with differences under 50% off and 85% right in sign). Trends between faces are barely tested. No measured case had a halogen, a precursor or a large ligand, or was on Mo or a compound.", "A random 75 early fragments were searched again, about three times as hard and from another seed. In rev-vdW-DF2 that found a state over 0.1 eV lower (3% of a mean formation energy) in 6 of them, by at most 0.8 eV. The larger ones among them had had about 50 to 65 starts on PET-MAD, where later ones have 112."], "first_starts_that_became_something_else_on_PET-MAD": {"cyclo[C(CH3)N(CH3)SiH3N(CH3)]*": 7, "[CH3][N]1[SiH3]2[N]([CH3])[C]12[CH3]*": 4}, "adsorption_energy_eV": {"reaction": "SiH3N(C(CH3)(NCH3))(CH3)(g) → SiH3N(C(CH3)(NCH3))(CH3)*", "rev-vdW-DF2": -1.1, "r²SCAN+rVV10": -1.25, "optB88-vdW": -1.17, "RPBE": 0.32, "range": "1.57 eV, 164% of their mean size (0.15 eV without RPBE)", "signs": "differ, but only by RPBE's"}, "formation_energy_eV": {"reaction": "4 CH4(g) + 2 NH3(g) + SiH4(g) → SiH3N(C(CH3)(NCH3))(CH3)* + 7 H2(g)", "rev-vdW-DF2": 3.17, "r²SCAN+rVV10": 3.62, "optB88-vdW": 3.01, "RPBE": 5.59, "range": "2.58 eV, 67% of their mean size (0.61 eV without RPBE)", "signs": "agree"}, "desorption": {"about": "Whole, by detailed balance with an ideal gas, assuming that every collision sticks with no barrier, on 15 sites a nm². It may react sooner. The adsorbate's atoms vibrate harmonically on a rigid slab, with imaginary modes and those under 50 cm⁻¹ raised to that, which understates the entropy of what is loosely bound.", "°C": [200, 300, 400], "rev-vdW-DF2_zero_point_change_on_adsorbing_eV": 0.05, "free_energy_of_adsorption_at_10_Pa_eV": {"rev-vdW-DF2": [0.42, 0.73, 1.03], "r²SCAN+rVV10": [0.27, 0.57, 0.87], "optB88-vdW": [0.35, 0.66, 0.96]}, "log10_rate_constant_per_s": {"rev-vdW-DF2": [8.4, 10.2, 11.5], "r²SCAN+rVV10": [6.7, 8.8, 10.3], "optB88-vdW": [7.6, 9.6, 11.0], "range": [1.7, 1.4, 1.2]}, "unbound_at_this_structure_or_too_weakly_bound_for_a_rate_in": ["RPBE"]}, "in_rev-vdW-DF2": {"bonded": "N to 1 Si", "bonds_to_the_slab_Å": {"N5–Si(s)": [1.94]}, "own_bonds_Å": {"C1–N5": 1.47, "N5–C6": 1.34, "C6–C7": 1.5, "C6–N11": 1.35, "N11–C12": 1.47, "N11–Si16": 1.8, "Si16–H17": 1.48, "Si16–H18": 1.5, "Si16–H19": 1.48}, "bader_charge_e": -0.11, "bader_charges_e": {"C1": 0.3, "N5": -1.32, "C6": 1.01, "C7": 0.01, "N11": -1.43, "C12": 0.3, "Si16": 2.73}, "work_function_eV": {"clean": 5.15, "with_it": 3.62}, "largest_move_of_a_slab_atom_Å": 0.18, "wavenumbers_cm-1": "46 64 69 100 108 118 125 165 197 214 228 246 266 303 330 384 452 493 540 632 651 678 836 839 889 937 971 990 1023 1086 1091 1109 1120 1161 1340 1360 1380 1403 1405 1420 1428 1440 1445 1459 1498 2093 2193 2234 2880 2928 2940 2978 2995 2998 3016 3018 3064", "poses_and_their_eV_above_it_on_the_structures_mesh": [["N to 1 Si", 0.0], ["N to 1 Si", 0.04], ["N to 1 Co and 1 Si; C to 1 Si", 0.16], ["N to 1 Co and 1 Si", 0.31]], "structure_Å": "C1 0.00 0.00 2.56; H2 0.14 0.08 3.65; H3 0.99 0.06 2.06; H4 -0.43 -0.98 2.32; N5 -0.94 1.03 2.09; C6 -0.90 2.21 2.73; C7 0.36 2.73 3.35; H8 1.23 2.14 3.04; H9 0.53 3.77 3.04; H10 0.29 2.72 4.45; N11 -2.03 2.94 2.81; C12 -1.97 4.34 3.27; H13 -2.97 4.78 3.17; H14 -1.65 4.41 4.32; H15 -1.30 4.92 2.63; Si16 -3.66 2.19 3.00; H17 -3.63 0.75 2.63; H18 -3.88 2.32 4.48; H19 -4.66 3.03 2.30; Si(s) -1.28 0.96 0.18"}, "run_times": ["a search for a fragment's poses with the learned potential PET-MAD (127 atoms): 1,756 s on 16 vCPUs (AMD EPYC).", "relaxations with a learned potential, and not DFT (127 atoms): 37 s on one shared H100.", "rev-vdW-DF2 relaxation of a slab, 6 runs (108 to 127 atoms): 32 to 226 s each on 16 vCPUs (AMD EPYC).", "rev-vdW-DF2 single point on a slab, with a search for lower electronic states, 3 runs (108 to 127 atoms): 19 to 516 s each on 16 vCPUs (AMD EPYC).", "r²SCAN+rVV10 single point on a slab, with a search for lower electronic states, 2 runs (108 to 127 atoms): 115 to 253 s each on 16 vCPUs (AMD EPYC).", "optB88-vdW single point on a slab, with a search for lower electronic states, 2 runs (108 to 127 atoms): 45 to 93 s each on 16 vCPUs (AMD EPYC).", "RPBE single point on a slab, with a search for lower electronic states, 2 runs (108 to 127 atoms): 34 to 59 s each on 16 vCPUs (AMD EPYC).", "rev-vdW-DF2 force constants of an adsorbate by finite differences in the DFT code, 4 runs (127 atoms): 458 to 785 s each on 16 vCPUs (AMD EPYC)."]}